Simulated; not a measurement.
{"formula": "Sc3CuO", "space_group": "Cmcm", "property": "surface energy and work function", "of": {"face": "(0 1 0)", "terminations": ["Sc, with 2 O at 0.65 Å beneath it as cut", "2 Sc, with 2 Cu at 1.37 Å beneath it as cut"]}, "method": {"name": "r²SCAN on a slab", "program": "dft", "known_error": "In our r²SCAN tests, work functions were 0.2 eV too low on average and up to 0.7 (37 faces of 16 crystals), and five elements' mean surface energies within 21% of measurement; compounds' are untested."}, "notes": ["The slab was started in the crystal's magnetic order, and no other was tried at the face.", "The surface stress is rough: in our test on one face of a metal, it went from 0.8 to 1.9 N/m with the mesh and the thickness.", "The cut breaks 35.1 Sc–Sc (3.08 to 3.25 Å), 14.0 Sc–O (2.25 Å) and 7.0 Sc–Cu (2.70 Å) bonds per nm², for the two new faces together.", "The slab's two sides differ, so its energy and stress are their means, and any pair of numbers is in the order of the terminations.", "The slab is bare and stoichiometric. A learned potential (PET-OMat) chose its cut and starting positions, from which r²SCAN relaxed it, with its middle held. A reconstruction may have been missed, and no other thickness was tried.", "The remaining notes are on the crystal's structure and ground state.", "r²SCAN binds monovalent Cu in oxides too weakly against divalent Cu and the metal, by about 0.1 eV for each Cu atom in our test against measurement. So it makes Cu₂O unstable against CuO and Cu, though the real one is stable."], "caution": "The crystal's structure or ground state is in some doubt; see the notes after the results.", "structure": {"cell": {"a": 3.29, "b": 11.266, "c": 8.659}, "sites": [["Sc", "4c", 0, 0.0579, 0.25], ["Sc", "8f", 0, 0.3713, 0.06], ["Cu", "4c", 0, 0.7477, 0.25], ["O", "4a", 0, 0, 0]], "relaxed_in": "r²SCAN", "starting_structure": "a calculated one from the Alexandria database", "slab": {"atoms": 20, "thickness_A": 11.3, "surface_cell": {"a": 3.29, "b": 8.66, "gamma": 90.0}}}, "values": {"mean_surface_energy_J_per_m2": 1.6, "work_function_eV": [2.74, 2.83], "mean_tensile_surface_stress_averaged_over_directions_N_per_m": 1.6, "outer_atoms_move_out_from_slab_middle_A": [{"Sc": -0.15}, {"Sc": -0.18}]}, "ground_state": {"method": "r²SCAN", "program": "dft", "energy_above_hull_meV_per_atom": 60, "magnetic_order": "none"}, "notes_on_the_results": {"notes": ["Another cut of this face gives 1.47 J/m², as the mean of its two sides.", "The remaining notes are on the crystal's structure and ground state.", "The crystal lies 60 meV per atom above another structure of this formula, one from our own calculations in space group R-3c."]}, "run_times": {"this_property": ["The learned potential PET-OMat, first guess at the structure, which DFT may not use (10 atoms): 10 s on 4 vCPUs (AMD EPYC).", "The learned potential PET-OMat, screening and relaxations of candidate slabs, 3 runs (at most 96 atoms): from 32 s (1 face) to 3.1 min (13 faces) on 16 vCPUs (AMD EPYC), summing to 4.4 min.", "r²SCAN relaxation in a fixed cell, 5 runs (spin-polarised, cell with vacuum): from 97 s (20 atoms, 55 k-points, 5 steps) to 4.8 min (50 atoms, 25 k-points, 5 steps) on 16 vCPUs (AMD EPYC), summing to 20 min.", "r²SCAN single point, 10 runs (spin-polarised): from 81 s (10 atoms, 1,428 k-points) to 7.2 min (20 atoms, 170 k-points, cell with vacuum) on 16 vCPUs (AMD EPYC), summing to 35 min.", "Together these used 16 vCPU-hours.", "These runs were for 5 cuts of its faces together."]}}